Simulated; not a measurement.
{"formula": "Na4PbF6", "space_group": "Cmcm", "property": "electric field gradients and quadrupole couplings", "method": {"name": "r²SCAN", "program": "dft", "known_error": "In our tests on 74 crystals, 83 quadrupole couplings of various elements lay typically 10% from the measured ones, and within 25% four times in five, though small ones can be far off."}, "notes": ["The gradients are for atoms at rest. Vzz is the tensor's principal value of largest size. A coupling is the size of eQVzz/h, for the isotope's tabulated quadrupole moment Q (Stone, IAEA, INDC(NDS)-0833, 2021). A site's number counts its element's sites in the structure's order.", "Spin–orbit coupling is left out, which can move the gradients at and beside Pb. In our tests it moved some heavy elements' by next to nothing, and Bi's in Bi₂Se₃ by over half.", "We haven't compared a gradient at Pb with measurement, so the known error doesn't cover it.", "The remaining notes are on the crystal's structure and ground state.", "Without spin–orbit coupling, the gap in r²SCAN of a halide of Tl or Pb is typically about 10% too narrow.", "With spin–orbit coupling a gap in r²SCAN is usually too narrow, so it needn't be nearer the real one than the gap without."], "caution": "Some of these results are doubtful; see the notes after them.", "values": {"sites": {"Na1": {"Vzz_1e21_V_per_m2": 0.55, "asymmetry": 0.95, "Vzz_axis": "at 79° to its shortest bond (to F)", "isotope": "23Na", "quadrupole_coupling_size_MHz": 1.39, "highest_NQR_line_MHz": 0.795}, "Na2": {"Vzz_1e21_V_per_m2": -0.41, "asymmetry": 0.92, "Vzz_axis": "towards a neighbouring F", "isotope": "23Na", "quadrupole_coupling_size_MHz": 1.04, "highest_NQR_line_MHz": 0.591}, "Pb": {"Vzz_1e21_V_per_m2": 11.1, "asymmetry": 0.89}, "F1": {"Vzz_1e21_V_per_m2": -0.74, "asymmetry": 0.04}, "F2": {"Vzz_1e21_V_per_m2": -2.19, "asymmetry": 0.48}, "F3": {"Vzz_1e21_V_per_m2": 1.17, "asymmetry": 0.64}, "F4": {"Vzz_1e21_V_per_m2": -3.25, "asymmetry": 0.02}}}, "structure": {"cell": {"a": 3.368, "b": 10.765, "c": 16.347}, "sites": [["Na", "8f", 0, 0.0944, 0.1257], ["Na", "8f", 0, 0.3624, 0.04], ["Pb", "4c", 0, 0.8406, 0.25], ["F", "4a", 0, 0, 0], ["F", "4c", 0, 0.1785, 0.25], ["F", "8f", 0, 0.2691, 0.5874], ["F", "8f", 0, 0.4538, 0.1611]], "relaxed_in": "r²SCAN", "starting_structure": "a calculated one from the Alexandria database"}, "ground_state": {"method": "r²SCAN", "program": "dft", "energy_above_hull_meV_per_atom": 30, "magnetic_order": "none"}, "notes_on_the_results": {"notes": ["Where the asymmetry is near 1, Vzz's sign and axis say little."]}, "run_times": {"this_property": ["r²SCAN single point with electric field gradients (22 atoms, 160 k-points): 17 s on 16 vCPUs (Intel Xeon)."]}}